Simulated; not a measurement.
{"formula": "MgZrN2", "space_group": "I4_1/amd", "property": "electronic permittivity and Born charges", "method": {"name": "HSE06 perturbation theory, with the ions held, on the structure from r²SCAN", "program": "dft", "known_error": "In our tests of HSE06 on 19 crystals without moments, the electronic permittivity was typically 2% from the measured one, and at worst 35% too low."}, "notes": ["The indices and the reflectance, at normal incidence, hold well below the gap and above the vibrations, and the polarisability is by Clausius and Mossotti's relation. A single permittivity is a mean over directions, and the single index and the reflectance follow from the mean electronic permittivity. The principal indices are listed lowest first, and the birefringence is their spread.", "Tensors have x along a and y in the plane of a and b, and a Born tensor is that of the atom at its site's listed position, with a row for each direction of the field.", "The structure's stability wasn't tested in HSE06."], "caution": "Some of these results are doubtful; see the notes after them.", "structure": {"origin_choice": 2, "cell": {"a": 4.457, "c": 9.209}, "sites": [["Mg", "4a", 0, 0.75, 0.125], ["Zr", "4b", 0, 0.25, 0.375], ["N", "8e", 0, 0.25, 0.1347]], "relaxed_in": "r²SCAN", "starting_structure": "a calculated one from the Materials Project"}, "values": {"electronic_permittivity": 7.42, "refractive_index": 2.72, "principal_refractive_indices": [2.667, 2.753, 2.753], "birefringence": 0.085, "reflectance_below_the_gap": 0.214, "electronic_polarisability_Å3_per_formula_unit": 7.44, "electronic_permittivity_tensor": [[7.58, 0, 0], [0, 7.58, 0], [0, 0, 7.11]], "born_charges_e": [{"site": "Mg", "mean": 2.01, "tensor": [[1.9, 0, 0], [0, 1.9, 0], [0, 0, 2.24]]}, {"site": "Zr", "mean": 5.69, "tensor": [[6.01, 0, 0], [0, 6.01, 0], [0, 0, 5.06]]}, {"site": "N", "mean": -3.85, "tensor": [[-5.24, 0, 0], [0, -2.66, 0], [0, 0, -3.65]]}]}, "ground_state": {"method": "r²SCAN", "program": "dft", "energy_above_hull_meV_per_atom": 0, "magnetic_order": "none"}, "notes_on_the_results": {"notes": ["Where the gap without exact exchange is narrow or closed, as it is here, HSE06's electronic permittivity can be far off.", "The remaining notes are on the crystal's structure and ground state.", "At its size, the gap in r²SCAN is typically 20 to 40% too narrow, by our tests, and can be under half the real one."]}, "run_times": {"this_property": ["HSE06 single point (8 atoms, 5×5×5 k-mesh): 36 s on 16 vCPUs (Intel Xeon).", "HSE06 DFPT permittivity and Born charges with their ground state (8 atoms, 5×5×5 k-mesh, 6×6×6 k-mesh for the field's response in a reduced basis, 3×3×3 k-mesh for the exact exchange in that response): 3.6 min on 16 vCPUs (AMD EPYC).", "Together these used 67 vCPU-minutes."]}}